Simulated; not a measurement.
{"material": "amorphous SiO₂/largely crystalline HfO₂ with an oxide layer of 75% Y and 25% Ge", "family": "dipole layers between amorphous silica and largely crystalline hafnia", "design": {"dopant": "Y", "codopant": "Ge", "share": 25}, "added_cations_1e14_per_cm2": {"Ge": 1.81, "Y": 5.44}, "method": "Learned potentials made this structure. NEP89 quenched the two films, and PET-MAD relaxed them, and then, with every mass set to 25 u, melted the middle of the stack at 5000 K, held it at 3200 K for 4.5 ps, cooled it to 1400 K in 9 ps and then to 100 K, and relaxed it. r²SCAN at 500 eV (PAW, Γ point, dipole correction) then relaxed it for up to 12 steps, towards 0.12 eV/Å. Atoms tagged 0 stayed where the potentials put them, and those tagged 2 moved as one body. The undoped stacks' and crystalline oxides' values were calculated beforehand in the DFT code, with the same PAW files. A threshold shift is the vacuum step of a blank, which is the same stack with a layer of HfO₂, less this stack's.", "check_against_measurements": "This method missed its check: for six elements, differences between mean shifts were 0.32 V off, where 0.25 was allowed and predicting no change gives 0.44. That supports a large change's direction, and not its size. The other quantities are unchecked. No measured shift was compared for Ge. Measured with Y alone, in other stacks: −0.14 V for 0.1 nm of its oxide, and −0.22 V for 0.7 nm (Zheng et al., IEEE Transactions on Electron Devices, 2022).", "limits": "There is no silicon channel, gate metal or fixed charge, and the layer was put at the interface by hand. The potentials have no explicit long-range electrostatics. PET-MAD's energies favour large dipoles more than r²SCAN's do, so it probably exaggerates differences between layers. The slab's free faces can set its gap. The melt's height is fixed by an assumed volume for each oxide, which the added thickness mostly repeats.", "note": "This is one small glass. Its step scatters from glass to glass by 0.6 to 1.2 V, depending on the layer, so only the mean of many is a prediction. A state's shares are as the DFT code divides it among the atoms, and another division would give other shares.", "zero_of_the_shifts": "The blank only adds HfO₂ to HfO₂, which should shift nothing, yet its vacuum step lies 0.26 ± 0.05 V from that of the stack with no layer, for an unknown cause. So the zero of these shifts is unsure by about that much, and those from the blank were mostly more negative than the measured ones.", "threshold_shift_of_all_cells_V": {"mean": -0.322, "standard_error": 0.075, "cells": 128, "mean_from_the_stack_with_no_layer": -0.057}, "r2SCAN": {"vacuum_step_hafnia_less_silica_eV": -0.961, "slab_gap_eV": 4.282, "highest_filled_state_shares": {"O": 0.95, "Si": 0.0, "Hf": 0.05, "Ge": 0.0, "Y": 0.0}, "lowest_empty_state_shares": {"O": 0.56, "Si": 0.01, "Hf": 0.27, "Ge": 0.05, "Y": 0.11}, "threshold_shift_V": 0.164, "largest_force_left_eV_per_angstrom": 0.061, "dopants": {"Ge": {"effective_coordination_number": 3.96, "oxygen_bond_angstrom": 1.759, "share_of_its_oxygens_on_Si": 0.0, "share_of_its_oxygens_on_Hf": 0.88}, "Y": {"effective_coordination_number": 5.22, "oxygen_bond_angstrom": 2.271, "share_of_its_oxygens_on_Si": 0.33, "share_of_its_oxygens_on_Hf": 0.71}}, "Si_O_Si_bridges": 44, "oxygens_on_one_Si": 8, "O_O_bonds": 0}, "structure_from_the_learned_potentials": {"cell_angstrom": [10.5, 10.5, 29.0], "elements": "O Si O O Si O O O Si O O O Si Si O O Si O O Si Si Si O O O O O O O Si Si O O Si O Si Si O Si O O O O O O O Si O O Si O Si O Si O Si O O O Si O O O Si O O Si Si O O O O O O Hf O O Hf O Hf O Hf O O Hf O O O O O O Hf O O Hf Hf O O Hf O Hf O O O O O O Hf Hf Hf O Hf O Hf Hf O Hf O O O O Hf O O O Hf Hf O O Hf O O O Hf O O Hf O O O Hf O O O O Ge Y O O O Ge Y O O O Y O O Y Y O O Y O O", "tags": "111010011110011110000000011011011100110100001000111110100110100100001011222122221211212122112121111122112111112221121122112212211222121112221221111111111111111111111", "positions_angstrom": [[3.065, 7.456, 12.286], [9.748, 9.148, 11.918], [5.978, 6.172, 9.023], [5.727, 4.44, 7.205], [4.124, 8.355, 11.476], [9.86, 3.636, 5.806], [4.069, 10.345, 7.544], [7.412, 7.95, 10.266], [0.512, 1.35, 11.826], [6.672, 3.691, 9.399], [5.847, 1.902, 14.414], [3.89, 1.062, 5.202], [5.192, 7.603, 5.99], [6.084, 1.21, 10.797], [1.059, 4.364, 9.631], [3.249, 5.739, 8.995], [1.62, 5.754, 9.108], [2.062, 2.992, 5.554], [9.553, 6.292, 5.964], [6.739, 4.906, 8.363], [4.602, 10.347, 5.999], [10.162, 10.208, 6.432], [0.714, 2.523, 7.742], [4.682, 3.587, 5.118], [3.867, 2.398, 7.46], [8.288, 8.785, 12.553], [2.11, 1.426, 12.156], [0.279, 1.008, 5.634], [8.903, 2.289, 9.096], [8.488, 8.625, 9.247], [3.622, 2.554, 5.841], [7.203, 6.49, 16.566], [4.765, 1.634, 11.647], [6.968, 8.737, 11.607], [6.201, 0.14, 6.166], [4.479, 6.776, 8.833], [1.535, 7.026, 12.042], [0.486, 1.354, 10.209], [4.22, 1.172, 8.486], [3.131, 1.134, 9.683], [7.399, 4.626, 5.23], [4.439, 8.884, 5.292], [8.222, 4.952, 7.677], [5.248, 6.187, 5.195], [5.677, 1.207, 9.227], [1.017, 6.368, 7.671], [5.783, 4.693, 5.613], [9.318, 7.638, 8.299], [1.264, 5.729, 12.984], [10.254, 8.053, 15.538], [3.542, 9.845, 11.571], [3.355, 0.909, 11.272], [0.444, 8.172, 12.363], [8.778, 4.847, 6.13], [6.651, 10.286, 11.24], [7.301, 9.563, 6.669], [8.658, 9.953, 5.89], [10.252, 2.582, 12.504], [5.564, 8.218, 12.199], [10.303, 7.266, 7.055], [7.348, 2.172, 11.264], [10.142, 0.188, 7.986], [4.367, 7.405, 7.36], [8.022, 3.202, 10.112], [7.586, 9.566, 8.272], [0.325, 8.695, 6.401], [10.347, 1.604, 8.753], [0.586, 2.57, 6.126], [8.706, 4.47, 10.732], [6.732, 8.081, 6.267], [9.554, 9.279, 10.304], [4.265, 7.947, 9.93], [8.852, 9.509, 21.868], [5.353, 6.786, 22.067], [1.854, 8.26, 23.453], [7.231, 5.587, 20.199], [3.595, 1.864, 23.877], [0.1, 0.424, 22.347], [5.346, 4.256, 21.871], [0.1, 5.672, 22.354], [3.247, 3.2, 15.676], [5.355, 8.259, 23.458], [10.083, 4.751, 15.552], [3.192, 5.455, 20.0], [7.101, 0.422, 22.354], [0.525, 9.451, 15.135], [7.099, 1.862, 23.882], [5.118, 7.604, 19.474], [0.103, 9.555, 23.82], [1.851, 6.785, 22.065], [8.881, 5.275, 18.132], [6.835, 6.558, 18.519], [1.85, 1.536, 22.061], [5.453, 2.138, 17.022], [8.847, 3.008, 23.458], [1.698, 9.658, 19.628], [3.641, 10.278, 20.07], [8.811, 0.377, 18.153], [5.302, 6.592, 15.537], [1.638, 10.307, 17.724], [1.847, 3.008, 23.454], [7.106, 9.555, 23.83], [7.311, 2.897, 19.609], [8.247, 2.63, 16.854], [3.602, 7.116, 23.877], [0.518, 1.909, 16.368], [2.528, 7.785, 18.401], [8.745, 4.203, 19.874], [9.935, 3.573, 17.092], [9.749, 0.159, 16.359], [0.099, 1.861, 23.878], [3.601, 5.673, 22.352], [8.852, 6.786, 22.066], [7.114, 1.629, 18.206], [1.651, 3.983, 19.599], [8.85, 1.539, 22.065], [8.091, 5.728, 14.811], [0.168, 0.299, 20.251], [3.605, 9.558, 23.829], [0.104, 7.113, 23.881], [10.31, 3.088, 19.118], [8.95, 9.622, 19.746], [5.358, 9.506, 21.872], [5.351, 1.535, 22.068], [7.571, 8.275, 19.168], [8.854, 8.259, 23.455], [7.1, 5.671, 22.355], [0.124, 5.43, 20.22], [2.598, 2.461, 18.748], [3.6, 0.422, 22.351], [7.09, 4.304, 23.832], [1.857, 9.507, 21.867], [4.898, 5.944, 17.671], [5.347, 3.01, 23.457], [8.236, 0.429, 15.179], [0.079, 8.374, 19.595], [2.472, 1.631, 16.96], [8.841, 4.258, 21.874], [7.104, 7.112, 23.882], [1.847, 4.257, 21.871], [5.504, 9.56, 19.72], [0.092, 4.304, 23.828], [3.596, 4.307, 23.829], [6.57, 6.7, 14.052], [5.771, 4.573, 15.33], [3.778, 6.616, 18.85], [2.712, 8.716, 16.168], [0.949, 7.12, 16.158], [8.217, 4.141, 13.682], [3.51, 0.303, 15.881], [5.058, 3.045, 15.544], [5.698, 0.027, 15.785], [10.186, 0.107, 12.45], [9.38, 7.227, 14.509], [5.926, 10.387, 17.969], [0.098, 4.482, 11.532], [1.335, 4.803, 17.725], [9.476, 8.601, 16.878], [7.994, 2.133, 13.616], [0.145, 6.696, 18.27], [7.136, 0.215, 20.234], [4.938, 8.535, 15.992], [1.78, 5.168, 15.276], [3.313, 6.611, 15.246], [1.24, 6.699, 10.461]]}, "structure_after_r2SCAN": {"cell_angstrom": [10.5, 10.5, 29.0], "elements": "O Si O O Si O O O Si O O O Si Si O O Si O O Si Si Si O O O O O O O Si Si O O Si O Si Si O Si O O O O O O O Si O O Si O Si O Si O Si O O O Si O O O Si O O Si Si O O O O O O Hf O O Hf O Hf O Hf O O Hf O O O O O O Hf O O Hf Hf O O Hf O Hf O O O O O O Hf Hf Hf O Hf O Hf Hf O Hf O O O O Hf O O O Hf Hf O O Hf O O O Hf O O Hf O O O Hf O O O O Ge Y O O O Ge Y O O O Y O O Y Y O O Y O O", "tags": "111010011110011110000000011011011100110100001000111110100110100100001011222122221211212122112121111122112111112221121122112212211222121112221221111111111111111111111", "positions_angstrom": [[3.192, 7.445, 12.18], [9.839, 9.341, 11.838], [5.976, 6.163, 9.027], [5.727, 4.44, 7.205], [4.263, 8.37, 11.435], [9.86, 3.636, 5.806], [4.069, 10.345, 7.544], [7.53, 7.903, 10.282], [0.607, 1.48, 11.805], [6.683, 3.688, 9.393], [6.27, 2.405, 14.326], [3.89, 1.062, 5.202], [5.192, 7.603, 5.99], [6.131, 1.178, 10.796], [0.993, 4.454, 9.722], [3.235, 5.77, 9.037], [1.597, 5.793, 9.134], [2.062, 2.992, 5.554], [9.553, 6.292, 5.964], [6.739, 4.906, 8.363], [4.602, 10.347, 5.999], [10.162, 10.208, 6.432], [0.714, 2.523, 7.742], [4.682, 3.587, 5.118], [3.867, 2.398, 7.46], [8.425, 8.884, 12.492], [2.187, 1.4, 12.163], [0.279, 1.008, 5.634], [8.88, 2.254, 9.028], [8.522, 8.656, 9.238], [3.622, 2.554, 5.841], [7.887, 6.915, 16.5], [4.834, 1.642, 11.66], [7.073, 8.712, 11.61], [6.201, 0.14, 6.166], [4.479, 6.776, 8.833], [1.619, 7.224, 11.958], [0.522, 1.441, 10.198], [4.22, 1.172, 8.486], [3.157, 1.108, 9.702], [7.399, 4.626, 5.23], [4.439, 8.884, 5.292], [8.222, 4.952, 7.677], [5.248, 6.187, 5.195], [5.683, 1.214, 9.227], [1.017, 6.368, 7.671], [5.783, 4.693, 5.613], [9.318, 7.638, 8.299], [1.316, 6.031, 13.01], [10.897, 8.734, 15.534], [3.686, 9.851, 11.615], [3.435, 0.899, 11.286], [0.672, 8.508, 12.187], [8.778, 4.847, 6.13], [6.644, 10.219, 11.175], [7.301, 9.563, 6.669], [8.658, 9.953, 5.89], [10.479, 2.76, 12.525], [5.679, 8.137, 12.183], [10.303, 7.266, 7.055], [7.409, 2.125, 11.239], [10.142, 0.188, 7.986], [4.367, 7.405, 7.36], [8.032, 3.152, 10.072], [7.586, 9.566, 8.272], [0.325, 8.695, 6.401], [10.347, 1.604, 8.753], [0.586, 2.57, 6.126], [8.701, 4.36, 10.798], [6.732, 8.081, 6.267], [9.579, 9.407, 10.23], [4.362, 8.009, 9.878], [9.601, 10.064, 21.843], [6.101, 7.342, 22.042], [2.602, 8.816, 23.428], [7.95, 6.156, 20.184], [4.343, 2.42, 23.852], [0.848, 0.979, 22.322], [6.094, 4.812, 21.846], [0.848, 6.228, 22.329], [3.765, 3.724, 15.654], [6.103, 8.815, 23.432], [10.689, 5.394, 15.596], [3.925, 6.012, 19.956], [7.849, 0.978, 22.329], [1.119, 10.14, 15.099], [7.847, 2.417, 23.857], [5.861, 8.159, 19.42], [0.851, 10.111, 23.795], [2.599, 7.341, 22.04], [9.567, 5.864, 18.14], [7.589, 7.097, 18.479], [2.598, 2.092, 22.036], [6.11, 2.715, 16.959], [9.595, 3.564, 23.433], [2.424, 10.204, 19.618], [4.383, 10.826, 20.048], [9.477, 0.994, 18.116], [5.947, 7.078, 15.493], [2.346, 10.841, 17.726], [2.596, 3.563, 23.429], [7.854, 10.111, 23.805], [8.021, 3.474, 19.554], [8.926, 3.208, 16.8], [4.351, 7.671, 23.852], [1.132, 2.473, 16.354], [3.252, 8.325, 18.371], [9.453, 4.767, 19.868], [10.604, 4.152, 17.092], [10.286, 0.823, 16.271], [0.848, 2.416, 23.853], [4.349, 6.228, 22.327], [9.6, 7.342, 22.041], [7.767, 2.223, 18.149], [2.37, 4.562, 19.559], [9.598, 2.094, 22.04], [8.832, 6.342, 14.763], [0.9, 0.861, 20.216], [4.353, 10.114, 23.803], [0.852, 7.669, 23.856], [11.012, 3.665, 19.089], [9.677, 10.212, 19.699], [6.106, 10.062, 21.847], [6.099, 2.09, 22.043], [8.334, 8.815, 19.107], [9.602, 8.815, 23.43], [7.848, 6.227, 22.33], [0.855, 5.994, 20.19], [3.274, 3.022, 18.707], [4.348, 0.978, 22.326], [7.839, 4.86, 23.806], [2.605, 10.063, 21.842], [5.618, 6.48, 17.626], [6.095, 3.566, 23.431], [8.714, 1.07, 15.134], [0.802, 8.943, 19.561], [3.073, 2.143, 16.952], [9.59, 4.814, 21.848], [7.853, 7.668, 23.857], [2.596, 4.812, 21.846], [6.234, 10.113, 19.699], [0.841, 4.86, 23.803], [4.344, 4.863, 23.804], [7.23, 7.18, 14.024], [6.253, 5.06, 15.171], [4.517, 7.169, 18.806], [3.4, 9.267, 16.159], [1.584, 7.769, 16.116], [8.947, 4.742, 13.559], [4.163, 0.852, 15.884], [5.551, 3.551, 15.492], [6.338, 0.561, 15.762], [10.156, 0.316, 12.397], [9.993, 7.929, 14.511], [6.622, 10.951, 17.945], [0.035, 4.736, 11.678], [2.014, 5.382, 17.681], [10.102, 9.273, 16.858], [8.328, 2.728, 13.542], [0.84, 7.268, 18.249], [7.866, 0.765, 20.207], [5.612, 9.047, 15.956], [2.374, 5.754, 15.213], [3.942, 7.157, 15.196], [1.239, 6.828, 10.418]]}, "run_times": ["melt and quench of 2 cells with the learned potential PET-MAD, 64 runs (165 atoms): 2,286 to 6,324 s each on 4 vCPUs (AMD EPYC, Intel Xeon).", "r²SCAN relaxation, 128 runs (165 atoms): 93 to 1,275 s each on 16 vCPUs (AMD EPYC, Intel Xeon).", "HSE06 single point, 4 runs (165 atoms): 415 to 929 s each on 16 vCPUs (AMD EPYC, Intel Xeon)."]}